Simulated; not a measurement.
{"formula": "Ba4ZrV3O12", "space_group": "C2", "property": "altermagnetism and spin splitting", "method": {"name": "r²SCAN+U (U = 1 eV on V)", "program": "dft", "known_error": "Its classing of a given order agreed with a second analysis for all 137 antiferromagnets in our tests, so it is as sure as the calculated order and structure."}, "notes": ["The remaining notes are on the crystal's structure and ground state.", "r²SCAN+U can choose the wrong magnetic order, or give one to a crystal that really has none.", "A U can give moments to a compound with one d electron that really has none, as it does the metal SrVO₃, and VO₂, whose ions really pair.", "With a U, an order of the d orbitals can distort a crystal far more than it really does."], "caution": "The crystal's structure or ground state is in some doubt; see the notes after the results.", "structure": {"cell": {"a": 10.052, "b": 5.797, "c": 9.961, "beta": 108.31}, "sites": [["Ba", "4c", 0.1315, 0, 0.3942], ["Ba", "4c", 0.2164, 0.4836, 0.1519], ["Zr", "2a", 0, 0.9873, 0], ["V", "2b", 0, 0.5155, 0.5], ["V", "4c", 0.0951, 0.4828, 0.7712], ["O", "4c", 0.0395, 0.7166, 0.867], ["O", "4c", 0.0437, 0.2343, 0.8737], ["O", "4c", 0.1081, 0.4869, 0.38], ["O", "4c", 0.1211, 0.7264, 0.6284], ["O", "4c", 0.1219, 0.2792, 0.6363], ["O", "4c", 0.2116, 0.9767, 0.1187]], "relaxed_in": "r²SCAN+U (U = 1 eV on V)", "starting_structure": "a calculated one from the Open Quantum Materials Database"}, "values": {"is_altermagnet": false, "largest_spin_moment_within_a_sphere_μB": 0.74}, "ground_state": {"method": "r²SCAN+U", "program": "dft", "energy_above_hull_meV_per_atom": 44, "magnetic_order": "antiferromagnetic"}, "notes_on_the_results": {"notes": ["In the calculated order, spins are opposed in all of the V1–V2 pairs at 2.57 Å. An element's sites are numbered as they come in the structure. The real crystal's pattern can be another.", "It isn't an altermagnet, since a translation takes one spin's atoms to the other's, which makes the two spins' bands the same at every k-point. None of the orders that were searched is one.", "The remaining notes are on the crystal's structure and ground state.", "The crystal's relaxation began in space group R-3m with 20 atoms in the primitive cell, and didn't keep that symmetry.", "The lowest calculated mixture of competing phases rests on the fitted energy of V, with which that metal's compounds are usually off by 0.1 eV for each of its atoms, and seldom by over 0.3. Alloys and other metal-rich compounds of V are left out in r²SCAN+U, and one of them might lower the mixture.", "Against the structure on which the magnetic orders were first compared, the lowest one's relaxation strains the crystal by up to 1.2% and shifts atoms by up to 0.11 Å."]}}